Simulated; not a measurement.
{"formula": "Nb2FeRuAs2", "space_group": "Pm", "property": "effective masses", "method": {"name": "r²SCAN without spin–orbit coupling or phonons, as the bare bands' conductivity masses, averaged over each edge's carriers at 300 K", "program": "The DFT code and BoltzTraP2 26.3.1", "known_error": "We have no test on the edges of a gap that may lie between d levels, whose masses depend strongly on the functional."}, "notes": ["A carrier's mass is the harmonic mean over directions.", "The distance to the next band is the least at one k-point, among the states within 0.1 eV of the edge.", "The remaining notes are on the crystal's structure and ground state.", "r²SCAN puts the magnetic metals Cr, Fe and Co too low in energy beside many of their compounds, so one that has been made can seem unstable, most of all where that element is among its competing phases."], "caution": "Some of these results are doubtful; see the notes after them.", "structure": {"cell": {"a": 7.12, "b": 4.093, "c": 13.622, "beta": 99.74}, "sites": [["Nb", "1a", 0, 0, 0], ["Nb", "1a", 0.2402, 0, 0.7491], ["Nb", "1a", 0.4874, 0, 0.4865], ["Nb", "1a", 0.7519, 0, 0.2481], ["Nb", "1b", 0.2339, 0.5, 0.2462], ["Nb", "1b", 0.4791, 0.5, 0.9932], ["Nb", "1b", 0.7384, 0.5, 0.7443], ["Nb", "1b", 0.9883, 0.5, 0.4867], ["Fe", "1a", 0.0553, 0, 0.1851], ["Fe", "1a", 0.2996, 0, 0.9333], ["Fe", "1a", 0.8038, 0, 0.4285], ["Fe", "1b", 0.3004, 0.5, 0.4273], ["Ru", "1a", 0.5498, 0, 0.6788], ["Ru", "1b", 0.0513, 0.5, 0.6804], ["Ru", "1b", 0.5538, 0.5, 0.1831], ["Ru", "1b", 0.803, 0.5, 0.9343], ["As", "1a", 0.1171, 0, 0.3686], ["As", "1a", 0.3577, 0, 0.1188], ["As", "1a", 0.6053, 0, 0.8716], ["As", "1a", 0.8616, 0, 0.6097], ["As", "1b", 0.121, 0.5, 0.8725], ["As", "1b", 0.3598, 0.5, 0.6093], ["As", "1b", 0.6165, 0.5, 0.3722], ["As", "1b", 0.8753, 0.5, 0.1241]], "relaxed_in": "r²SCAN", "starting_structure": "a calculated one from the Open Quantum Materials Database"}, "values": {"electron_mass_mₑ": 0.33, "electron_density_of_states_mass_mₑ": 0.64, "effective_density_of_conduction_states_at_300_K_per_cm3": 1.3e+19, "conduction_bottom_at": "Γ", "distance_to_the_next_conduction_band_eV": 0.0, "hole_mass_mₑ": 0.89, "hole_masses_by_direction_mₑ": {"at 19° from the normal to the bc plane": 0.8, "along b": 0.89, "at 19° from c": 1.0}, "hole_density_of_states_mass_mₑ": 1.2, "effective_density_of_valence_states_at_300_K_per_cm3": 3.3e+19, "valence_top_at": "Γ", "distance_to_the_next_valence_band_eV": 0.04}, "ground_state": {"method": "r²SCAN", "program": "dft", "energy_above_hull_meV_per_atom": 59, "magnetic_order": "none"}, "notes_on_the_results": {"notes": ["The gap of these bands, 0.55 eV, is well under HSE06's with spin–orbit coupling, 1.05, but HSE06 can overstate the gaps of such compounds, so either may be the nearer.", "The remaining notes are on the crystal's structure and ground state.", "At its size, the gap in r²SCAN is typically 20 to 40% too narrow, by our tests, and can be under half the real one."]}, "run_times": {"this_property": ["r²SCAN single point with band energies, 6 runs (24 atoms, 70 k-points): from 27 s (bands at 46 k-points) to 2.7 min (bands at 320 k-points) on 16 vCPUs (AMD EPYC), summing to 11 min.", "BoltzTraP2, band interpolation and Boltzmann transport (24 atoms, 8 bands, 759 irreducible k-points): 41 s on 4 vCPUs (Intel Xeon).", "Together these used 2.9 vCPU-hours."]}}